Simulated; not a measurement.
{"material": "amorphous B₅₄Al₂₆Ca₂₀ oxide", "family": "silicate glasses and oxynitrides", "design": {"base": "B", "second": "Al", "second_percent": 26, "third": "Ca", "third_percent": 20, "fourth": null, "fourth_percent": 0, "nitrogen": 0}, "nominal_atomic_percent": {"Al": 10.83, "B": 22.5, "Ca": 8.33, "O": 58.33}, "method": "One cell of this glass, which learned potentials quenched from the melt and DFT then relaxed. One cell's values scatter about the glass's. Springs kept the hot anions from pairing. So fast a quench leaves more disorder than a real glass has, and the composition may really crystallise or unmix. VASP then calculated the cells in r²SCAN+rVV10 at one k-point, without spin. A cell counts as relaxed if no force is over 0.15 eV/Å. A learned potential proposes how the ions follow a strain or a field, and directions in which it slides are pinned. That can leave one cell's modulus a fifth too high. The moduli are Voigt's averages, an upper bound. Neighbours are counted within 1.32 times the cation's usual distance to its three nearest anions, and their means are over the cations. The mean bond length averages each kind of bond's median. The formation energy is from the elements' crystals and molecules, whose runs had their own cutoff and k-meshes, with no correction. The electrons' responses are plain r²SCAN's. The spectrum is of independent electrons on a finer mesh, with the empty bands raised by HSE06's shift. Tauc's line is fitted where α is 30,000 to 200,000 per cm, and no gap is given where it ends well below the cells' lowest transitions. The index is at 633 nm, from ε∞ in a finite field, with that spectrum's dispersion.", "check_against_measurements": {"summary": "Against measurements on dense films and bulk glasses of oxides and oxynitrides, this method's mean error, and its root-mean-square error in a change, were: density 1% low and 5% (45 cases); Young's modulus 18% low and 21% (29 cases); index 1% high and 3% (34 cases); dielectric constant κ 3% low and 37% (76 cases); Tauc gap 13% low and 23% (31 cases, and 1 with no value). Over amorphous materials of all sorts, they were 1% high and 2% for 50 bond lengths, and 1% high and 13% for 53 coordination numbers. No formation energy or thermal conductivity was compared.", "properties": {"density": {"bar": "met", "least_change_taken_as_resolved": "12%"}, "Young's modulus": {"bar": "missed, with an error in a change of 21% (23% among films), against a bar of 11% and 64% for predicting no change", "least_change_taken_as_resolved": "26%"}, "refractive index": {"bar": "missed, with an error in a change of 4.1% among films, against a bar of 3.5% and 19% for predicting no change", "least_change_taken_as_resolved": "7%"}, "dielectric constant κ": {"bar": "missed, with an error in a change of 37% (45% among films), against a bar of 15% and 90% for predicting no change", "least_change_taken_as_resolved": "57%"}, "Tauc gap": {"bar": "missed, with an error in a change of 23%, against a bar of 9% and 39% for predicting no change", "least_change_taken_as_resolved": "26%"}, "mean bond length": {"bar": "missed, with an error in a change of 2.7% among films, against a bar of 2% and 22% for predicting no change", "least_change_taken_as_resolved": "4%"}, "mean coordination number": {"bar": "missed, with an error in a change of 13% (15% among films), against a bar of 10% and 69% for predicting no change", "least_change_taken_as_resolved": "17%"}}}, "atoms_in_the_cell": {"Al": 11, "B": 23, "Ca": 8, "O": 59}, "density_g_per_cm3": 2.385, "youngs_modulus_gpa": 65.769, "mean_coordination": 4.071, "mean_bond_length_angstrom": 1.807, "formation_energy_ev_per_atom": -2.901, "static_dielectric_constant": 5.904, "refractive_index": 1.56, "tauc_gap_ev": 6.933, "bulk_modulus_gpa": 45.907, "shear_modulus_gpa": 26.073, "electronic_dielectric_constant": 2.4, "hse06_gap_between_levels_at_gamma_ev": 6.248, "failures": [], "structure_from_the_learned_potential": {"cubic_cell_side_angstrom": 10.807, "positions_angstrom": {"Al": [[10.797, 4.111, 1.171], [7.828, 9.388, 9.062], [7.513, 5.131, 8.108], [2.03, 9.994, 3.035], [6.446, 9.253, 1.234], [2.525, 4.056, 10.296], [0.086, 10.024, 9.005], [1.584, 0.978, 0.368], [10.299, 5.008, 6.673], [4.202, 9.89, 5.154], [9.106, 2.222, 3.781]], "B": [[6.558, 0.852, 8.527], [6.765, 7.498, 7.132], [0.516, 1.642, 2.5], [5.181, 3.058, 4.282], [2.489, 8.245, 9.404], [6.197, 3.272, 9.331], [7.408, 0.455, 2.098], [9.98, 7.371, 2.169], [3.878, 1.137, 4.265], [6.212, 4.071, 2.512], [4.97, 4.633, 0.453], [0.427, 7.525, 6.48], [3.095, 9.824, 7.804], [2.669, 8.236, 5.679], [8.718, 0.203, 5.425], [10.356, 4.658, 3.854], [1.555, 3.443, 7.832], [6.34, 6.373, 1.766], [10.689, 9.456, 4.986], [1.65, 0.935, 7.613], [3.444, 9.532, 0.986], [6.633, 10.063, 6.601], [8.356, 4.235, 10.392]], "Ca": [[2.102, 6.521, 1.414], [7.656, 8.538, 4.3], [4.364, 2.564, 7.272], [8.884, 1.504, 0.069], [4.7, 1.647, 0.44], [7.23, 4.907, 5.042], [10.455, 6.843, 9.603], [5.188, 7.533, 9.835]], "O": [[1.015, 4.88, 10.806], [1.907, 2.217, 7.204], [9.703, 10.354, 4.659], [9.491, 8.99, 9.021], [2.94, 9.452, 6.477], [2.561, 2.354, 10.722], [0.32, 3.922, 7.732], [3.059, 10.687, 0.361], [3.52, 8.261, 4.659], [6.683, 0.508, 0.932], [2.852, 7.278, 10.222], [8.509, 5.31, 9.576], [4.248, 2.252, 3.592], [7.043, 8.768, 10.462], [5.768, 5.925, 0.586], [8.352, 1.407, 2.376], [5.858, 9.662, 5.496], [1.229, 8.665, 9.142], [3.585, 4.912, 0.645], [5.059, 3.686, 5.422], [6.384, 3.812, 8.044], [0.275, 2.355, 1.334], [9.114, 3.987, 3.793], [0.034, 5.067, 5.033], [3.565, 10.74, 3.594], [0.027, 1.903, 3.69], [7.436, 3.228, 10.139], [0.495, 0.273, 7.63], [1.032, 9.421, 4.291], [3.557, 8.883, 8.68], [6.568, 6.619, 8.168], [1.756, 7.367, 6.125], [0.257, 4.921, 2.69], [0.166, 0.362, 10.333], [10.642, 7.325, 1.088], [2.599, 4.011, 8.512], [5.089, 3.915, 10.014], [5.494, 3.676, 1.47], [6.406, 3.217, 3.577], [2.816, 0.294, 8.135], [8.016, 10.174, 6.226], [4.722, 9.1, 0.872], [8.58, 4.883, 6.786], [9.362, 7.46, 3.249], [7.236, 10.05, 2.71], [9.159, 3.952, 0.627], [10.689, 6.622, 7.327], [10.455, 8.547, 5.996], [6.623, 7.629, 2.104], [7.704, 0.37, 9.077], [6.045, 0.352, 7.368], [8.439, 1.493, 5.211], [2.536, 8.861, 1.815], [6.748, 8.855, 7.633], [6.965, 7.115, 5.878], [1.329, 0.564, 2.181], [5.756, 1.813, 9.148], [4.03, 0.914, 5.575], [6.631, 5.368, 2.72]]}}, "structure_relaxed_by_dft": {"cubic_cell_side_angstrom": 10.801, "positions_angstrom": {"Al": [[10.774, 4.127, 1.179], [7.818, 9.385, 9.068], [7.497, 5.144, 8.11], [1.992, 9.977, 3.0], [6.433, 9.259, 1.242], [2.503, 4.074, 10.283], [0.081, 10.025, 8.961], [1.564, 0.994, 0.346], [10.285, 4.993, 6.693], [4.206, 9.862, 5.125], [9.094, 2.236, 3.794]], "B": [[6.537, 0.864, 8.535], [6.73, 7.507, 7.129], [0.494, 1.653, 2.49], [5.214, 2.997, 4.234], [2.485, 8.24, 9.391], [6.176, 3.282, 9.328], [7.408, 0.468, 2.108], [9.976, 7.376, 2.211], [3.88, 1.102, 4.214], [6.236, 4.064, 2.492], [4.949, 4.647, 0.454], [0.478, 7.485, 6.509], [3.13, 9.811, 7.792], [2.728, 8.178, 5.69], [8.741, 0.2, 5.449], [10.348, 4.674, 3.881], [1.528, 3.426, 7.823], [6.33, 6.383, 1.778], [10.714, 9.42, 5.007], [1.679, 0.924, 7.564], [3.427, 9.54, 0.966], [6.627, 10.071, 6.599], [8.331, 4.257, 10.407]], "Ca": [[2.108, 6.529, 1.42], [7.64, 8.54, 4.3], [4.375, 2.518, 7.238], [8.865, 1.529, 0.066], [4.68, 1.658, 0.46], [7.197, 4.898, 5.054], [10.453, 6.863, 9.627], [5.172, 7.536, 9.835]], "O": [[0.993, 4.896, 0.003], [1.929, 2.217, 7.179], [9.742, 10.342, 4.704], [9.481, 8.988, 9.001], [2.984, 9.411, 6.47], [2.546, 2.373, 10.712], [0.263, 3.843, 7.724], [3.038, 10.697, 0.347], [3.576, 8.199, 4.665], [6.673, 0.526, 0.942], [2.828, 7.258, 10.205], [8.487, 5.329, 9.581], [4.302, 2.185, 3.515], [7.041, 8.765, 10.469], [5.747, 5.945, 0.598], [8.368, 1.412, 2.379], [5.866, 9.679, 5.479], [1.232, 8.677, 9.115], [3.564, 4.914, 0.654], [5.07, 3.611, 5.38], [6.39, 3.803, 8.029], [0.261, 2.369, 1.317], [9.102, 4.0, 3.831], [0.043, 5.08, 5.059], [3.544, 10.687, 3.563], [0.025, 1.931, 3.684], [7.411, 3.245, 10.154], [0.533, 0.239, 7.567], [1.041, 9.363, 4.269], [3.572, 8.88, 8.69], [6.541, 6.624, 8.17], [1.805, 7.325, 6.149], [0.237, 4.928, 2.7], [0.159, 0.379, 10.282], [10.622, 7.336, 1.117], [2.551, 4.03, 8.505], [5.073, 3.951, 9.994], [5.487, 3.685, 1.463], [6.45, 3.193, 3.542], [2.857, 0.298, 8.09], [8.023, 10.168, 6.246], [4.71, 9.111, 0.864], [8.563, 4.923, 6.784], [9.373, 7.46, 3.302], [7.235, 10.053, 2.716], [9.132, 3.982, 0.653], [10.738, 6.582, 7.367], [10.501, 8.515, 6.032], [6.602, 7.642, 2.123], [7.683, 0.372, 9.085], [6.035, 0.379, 7.359], [8.45, 1.488, 5.22], [2.513, 8.851, 1.781], [6.72, 8.867, 7.636], [6.919, 7.117, 5.873], [1.294, 0.561, 2.159], [5.731, 1.822, 9.16], [4.015, 0.897, 5.53], [6.638, 5.368, 2.718]]}}, "run_times": ["melt and quench on the learned potential PET-MAD-S 1.6 (with VASP's single points, to correct its pressure), 6 runs (101 to 103 atoms): 5,490 to 7,942 s each on 4 vCPUs (AMD EPYC).", "r²SCAN+rVV10 relaxation in VASP, 6 runs (101 to 103 atoms): 253 to 1,242 s each on 16 vCPUs (AMD EPYC, Intel Xeon).", "r²SCAN response to a field in VASP, 4 runs (101 to 103 atoms): 1,097 to 1,628 s each on 16 vCPUs (AMD EPYC, Intel Xeon).", "r²SCAN+rVV10 force constants in VASP, 4 runs (101 to 103 atoms): 676 to 762 s each on 16 vCPUs (AMD EPYC, Intel Xeon).", "r²SCAN+rVV10 elastic constants in VASP, 5 runs (101 to 103 atoms): 796 to 1,305 s each on 16 vCPUs (AMD EPYC, Intel Xeon).", "HSE06 levels in VASP, 4 runs (101 to 103 atoms): 140 to 262 s each on 16 vCPUs (AMD EPYC).", "r²SCAN optical spectrum in VASP, 4 runs (101 to 103 atoms): 348 to 494 s each on 16 vCPUs (AMD EPYC, Intel Xeon).", "r²SCAN+rVV10 elastic constants in VASP, with no result: 914 s on 16 vCPUs (AMD EPYC)."]}